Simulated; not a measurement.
{"formula": "Bi4SnS7", "space_group": "P-3m1", "property": "point defect", "of": {"defect": "Bi vacancy", "site": ["Bi", "2d", "1/3", "2/3", 0.1619]}, "method": {"name": "HSE06 supercell at one k-point, with the atoms held where r²SCAN+rVV10 left them after a search in PBEsol, and corrected for its size", "program": "VASP 6.6.1, with our DFT code for the band gap and the permittivities, and pydefect 0.10.1 for the correction"}, "notes": ["Only the nearest neighbours are listed, so longer bonds may be left out.", "The remaining notes are on the crystal's structure and ground state.", "The ground state's two gaps alone don't show whether spin–orbit coupling has inverted the bands.", "Without spin–orbit coupling, the gap in r²SCAN+rVV10 of a compound of Pb, Bi or Po can be far wider than the real one, as it is in PbTe and Bi₂Te₃.", "With spin–orbit coupling a gap in r²SCAN+rVV10 is usually too narrow, unless the bands are inverted, so it needn't be nearer the real one than the gap without."], "caution": "Some of these results are doubtful; see the notes after them.", "values": {"host_band_gap_eV": 1.07, "stable_charges": null, "transition_levels": [{"charges": "+2/+1", "above_valence_band_eV": null, "below_conduction_band_eV": null}, {"charges": "+1/-3", "above_valence_band_eV": 0.52, "below_conduction_band_eV": 0.56}]}, "structure": {"cell": {"a": 4.027, "c": 22.076}, "sites": [["Bi", "2d", "1/3", "2/3", 0.1619], ["Bi", "2d", "1/3", "2/3", 0.4158], ["Sn", "1a", 0, 0, 0], ["S", "1b", 0, 0, 0.5], ["S", "2c", 0, 0, 0.2261], ["S", "2d", "1/3", "2/3", 0.6489], ["S", "2d", "1/3", "2/3", 0.9234]], "relaxed_in": "r²SCAN+rVV10", "starting_structure": "a calculated one, made by putting other elements into a structure from the Materials Project or the Crystallography Open Database and relaxing it with the learned potential PET-OMat"}, "ground_state": {"method": "r²SCAN+rVV10", "program": "our DFT code", "energy_above_hull_meV_per_atom": 42, "magnetic_order": "none"}, "notes_on_the_results": {"notes": ["Charges from +3 to −3 were calculated, in a supercell of 84 atoms whose images lie 10.7 Å apart. There, at one mean-value k-point, away from Γ, VASP relaxed 32 defect structures with PBEsol, and then, with r²SCAN+rVV10, the best at each charge that the defect held. A relaxation stops, often at its first step in the second functional, once it is predicted to gain under 4 meV more in the first or 8 meV in the second, and that gain is counted. One that runs out of steps may have up to 50 meV left. The size correction (after Kumagai and Oba) uses a static permittivity taken as 13 to 124 by axis. In our DFT code's perturbation theory with r²SCAN a polar vibration is too near zero in frequency to fix the permittivity, and that vibration is taken as real and very soft. Of two sites it is on the one that is lowest at a charge of −3, by 0.74 eV in PBEsol. Its other charges were started only there, and on another site its levels may differ.", "VASP then ran HSE06 on seven of the defect's structures and on the perfect cell, with the atoms held. Those are the states that were stable in r²SCAN or might become so, and the hybrid hasn't tested any other charge. The valence-band top is the perfect cell's highest level, moved by r²SCAN's step from its k-point to the true top, and the gap of 1.1 eV is HSE06's by our DFT code. These values leave out spin–orbit coupling, which narrows the ground state's gap by 0.53 eV.", "A carrier is widely spread in the hybrid. In so small a cell its exchange with itself and the size correction then make its level too deep, so that isn't settled.", "As the Fermi level rises through the gap, the defect's charge seems to go from +2 to +1, then −3. (+2/+1) isn't settled, and came out 0.36 eV above the valence-band top and 0.71 eV below the conduction-band bottom. (+1/−3) lies 0.52 eV above the valence-band top and 0.56 eV below the conduction-band bottom. It takes more than one electron at once (negative U), and there the charge 0 lies 0.55 eV higher by a hydrogen-like estimate, −1 lies 0.16 eV higher and −2 lies 0.34 eV higher.", "Counting from the valence-band top, the study from r²SCAN+rVV10's energies, in the same gap, has (+2/+1) at 0.31 eV; (+1/−3) unsettled at 0.42 eV.", "At a charge of −3, its 6 nearest S (at first 2.72 to 2.99 Å away) move about 0.1 Å outwards. At a charge of +1, one S atom nearby moves 2.6 Å, into the empty site, and then has 2 S at 2.07 Å. At a charge of +2, with one unpaired electron and 46% of the atoms' spin on four S and one Sn, one S atom nearby moves 2.7 Å, into the empty site, and then has 2 S at 2.05 Å.", "At a charge of +3, HSE06 leaves a force of 0.9 eV/Å, net of any in the perfect cell, on an atom of a localised state that misses being stable by 0.30 eV, so that state might gain up to some tenths of an eV by relaxing. At a charge of +2 a carrier has a wide orbital, which in so small a cell gains up to 0.06 eV too much by exchange with itself, so it may be bound that much less.", "At a charge of −1 or above, the vacancy's holes can bond the anions around it in many ways. So further starting structures brought those anions together, or moved one towards the empty site. The most promising new structures, if any, were also relaxed in r²SCAN+rVV10, and count where it finds them clearly lower. A still lower one isn't ruled out. Not every starting structure settled in the search for a distortion that traps a hole at a charge of −3, so a lower state at a charge of −2 may have been missed.", "The remaining notes are on the crystal's structure and ground state.", "Another structure of this formula, one built by analogy with a form of SnSb₄S₇, in space group P2_1/m, lies 16 meV per atom below the crystal."], "on_the_method": {"known_error": "This sort of defect wasn't checked systematically, but donors' levels deeper than 0.1 eV were 0.3 eV from measured ones on average, and anion vacancies' 0.5 eV."}}, "run_times": {"this_property": ["Our DFT code, r²SCAN single point, 2 runs (12 atoms): 9 s (36 k-points) and 13 s (162 k-points) on 4 vCPUs (AMD EPYC).", "Our DFT code, r²SCAN single point with band energies (12 atoms, 144 k-points, bands at 72 k-points): 9 s on 16 vCPUs (Intel Xeon).", "Our DFT code, r²SCAN single point with band energies (12 atoms, 144 k-points, bands at 31 k-points): 21 s on 4 vCPUs (AMD EPYC).", "Our DFT code, HSE06 single point with band energies (12 atoms, 98 k-points, bands at 2 k-points): 2.2 min on 16 vCPUs (Intel Xeon).", "Our DFT code, r²SCAN single point with band energies (12 atoms, 98 k-points, bands at 4 k-points): 12 s on 4 vCPUs (Intel Xeon).", "Our DFT code, r²SCAN DFPT Γ-point phonons, permittivity and Born charges with their ground state (12 atoms, 144 k-points, further k-points of its own for the field's response): 2.5 min on 16 vCPUs (Intel Xeon).", "Our DFT code, r²SCAN DFPT Γ-point phonons with their ground state (12 atoms, 288 k-points): 1.8 min on 16 vCPUs (Intel Xeon).", "pydefect, finite-size charge corrections, 51 runs: 2 to 6 s each on 4 vCPUs, summing to 2.5 min.", "Its runs, timed or not, include those on the perfect crystal, and the semilocal search for the defect's structures."]}}